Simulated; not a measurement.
{"step": "Rh(cod)(Cp)* → Rh(cyclo[CCHCHCHCH])(cod)* + H*", "covered_by": "NH*, 6 in the cell, or 3.8 a nm²", "abbreviations": {"cod": "1,5-cyclooctadiene, C8H12", "Cp": "cyclopentadienyl, C5H5"}, "face": "Rh(111)", "about": "Part of a network of reactions for the thermal atomic layer deposition of Rh on itself. The slab was cut from the crystal at rev-vdW-DF2's lattice (a = 3.811 Å), and is 6.6 Å thick, with its lowest 50% of atoms held. In rev-vdW-DF2's tests of this slab with Cl, CO and an adatom, a finer k-mesh than the energies' moved an energy of adsorption by up to 0.01 eV (0.6%), a wider cell (where the site was the same) by 0.04 eV (2.1%), and more held layers by 0.06 eV (3.0%), where the percentages are of those energies' mean size. The clean slab has no moment in rev-vdW-DF2, but r²SCAN+rVV10 has a magnetic state that is 3 meV an atom lower, which isn't used.", "method": "Plane-wave PAW DFT in our DFT code. rev-vdW-DF2 made the structures and vibrations, from starts that learned potentials proposed, and r²SCAN+rVV10, optB88-vdW and RPBE are single points on those structures. optB88-vdW is close kin to rev-vdW-DF2, so their agreement shows little. RPBE has no dispersion, so it binds large fragments too weakly, to the slab and to each other. A star marks what is adsorbed. Energies are electronic, with no zero-point energy unless they say so. PET-MAD ran with D3 dispersion. The slab is Rh100, with its lowest 50 atoms held, in a cell of 1.57 nm² by 27.5 Å, with a dipole correction. Its k-mesh is 2×2 shifted for structures and 3×3 for energies, which are extrapolated from a Gaussian smearing of 0.2 eV. Each energy had a search for lower electronic states. rev-vdW-DF2's also tested for a magnet, and the other methods have spin only where it found one. In a bond or a structure the slab's atoms are marked (s) and the layer's (l), and z is from the slab's highest atom under the layer alone. Atoms count as bonded within 1.22 times the sum of their covalent radii plus 0.1 Å, and hollows of different stacking aren't told apart. Wavenumbers are with the slab held still, so by the reduced mass the stretch of a bond to one of its atoms is too low, by up to about half where that atom is much the lighter. The layer is held still too, so the stretch of a heavy atom's bond to one of its light atoms can be several times too low. The layer's copies are spectators, and whatever the equation names is added to them. Every structure has that same count, which stay whole on the slab but are arranged anew, and its energy is taken against the layer alone, as its own search arranged it, which needn't be the lowest way. What is added can squeeze the spectators into the rest of a small cell, which can cost more than on a wide face at this coverage. Only a metal atom that is added, bare or in a complex, may bond to spectators, and not if one of its ligands is their like. Any other bond to one counts as another species, and so as another step. Whether such a layer would form, or last at a process's temperature, isn't tested here. Each reactant and product is at its lowest found, in a cell of its own with the whole layer. But Rh(cod)(Cp)* was sought by landing the free molecule, so a lower form may lie behind a barrier. A path may pass through such a form, and the values still count from the given one.", "the_layer_alone_in_rev-vdW-DF2": {"copies_by_their_bonds": {"N to 3 Rh": 6}}, "search": "The learned potential PET-MAD began 18 scans and 40 guesses with the bonds half made, tried tops in 64 further arrangements of the spectators, and refined the lowest. DFT tried 3 of its lowest paths, and a lower one may exist. Moves between sites, of the spectators too, are taken to be faster than the step.", "known_errors": ["Against 15 barriers of small molecules on Ru, Rh, Ir and NiAl, derived from measurements (three are those of functionals that match molecular beams, one of them RPBE), the mean absolute error was 0.41 eV (46% of the mean size) in rev-vdW-DF2, 0.50 (55%) in r²SCAN+rVV10, 0.35 (39%) in optB88-vdW and 0.16 (18%) in RPBE. On average rev-vdW-DF2 put the 7 from the gas 0.56 eV (77%) too low, the 5 splittings on the surface 0.29 eV (31%) too low and the 3 recombinations 0.28 eV (22%) too high. In rev-vdW-DF2, 29 differences between them of over 0.2 eV (0.87 on average) were 58% off, and 86% had the right sign. So rev-vdW-DF2 missed our pass mark (0.2 eV and 25%, with differences under 50% off and 85% right in sign). RPBE met it. Trends between faces are barely tested. No measured case had a halogen, a precursor or a large ligand, or was on Mo or a silicide.", "In all 26 whole reactions that were checked against tabulated enthalpies (of metal halides, carbonyls and RuO₄), all four methods put the way from the gaseous precursor to the film too far uphill, by a mean 1.6 to 1.9 eV a molecule (47% to 57% of the mean size). Their spread doesn't show this error, and how it's shared among the steps is unknown.", "That check is of clean faces. Among spectators only two values were checked, water's binding among O on Ru and CO's barrier to burning among O on Rh (with 0.44 of a layer, against the measured 0.5), and the mean absolute error was 0.18 eV (20% of the mean size) in rev-vdW-DF2, 0.33 (37%) in r²SCAN+rVV10, 0.18 (21%) in optB88-vdW and 0.27 (30%) in RPBE. These are too few for a pass.", "A lower arrangement may exist. A fragment that is no step's reactant has seldom had such a start.", "Of 161 random states and tops on covered faces, a search twice as long from another seed found one lower by over 0.1 eV for 29 (18%), by 1.12 eV at most, and only a higher one for 25. It found one for 1 of the 2 that had none.", "In 14 random cases with no spin in the narrower cells, VASP's r²SCAN+rVV10 gave the saddles' heights over their two ends within 0.008 eV of this program's on average (1.0% of their mean size), and 0.04 eV at worst."], "outcome": "The top is a saddle that was converged on DFT's forces, with a negative curvature along its mode. DFT relaxations from its two sides gave the structures before and after it. Those could stop at 0.05 eV/Å, so either may be a shelf and no true minimum.", "top_above_the_reactants_eV": {"covered": {"rev-vdW-DF2": 0.26, "r²SCAN+rVV10": 0.13, "optB88-vdW": 0.34, "RPBE": 0.8, "range": "0.67 eV, 175% of their mean size (0.21 eV without RPBE)"}, "clean": {"rev-vdW-DF2": 0.51, "r²SCAN+rVV10": 0.53, "optB88-vdW": 0.46, "RPBE": 0.65}}, "top_above_the_free_molecule_eV": {"covered": {"rev-vdW-DF2": -0.74, "r²SCAN+rVV10": -1.1, "optB88-vdW": -0.85, "RPBE": 1.09, "range": "2.19 eV, 232% of their mean size (0.36 eV without RPBE)", "signs": "differ, but only by RPBE's"}, "clean": {"rev-vdW-DF2": -1.04, "r²SCAN+rVV10": -1.4, "optB88-vdW": -1.05, "RPBE": 0.83}}, "rise_of_the_top_from_the_clean_face_eV": {"rev-vdW-DF2": 0.3, "r²SCAN+rVV10": 0.3, "optB88-vdW": 0.2, "RPBE": 0.26, "range": "0.10 eV, 38% of their mean size (0.10 eV without RPBE)", "signs": "agree"}, "rates": {"about": "By transition-state theory, at kT/h over the highest in free energy of the top and the two sides, with no tunnelling, diffusion or count of equivalent paths. Where two fragments meet, a constant is per site, and is to be multiplied by both coverages. The adsorbate's atoms vibrate harmonically on a rigid slab, with imaginary modes and those under 50 cm⁻¹ raised to that, which understates the entropy of what is loosely bound. They leave out the layer's own vibrations and the entropy of its arrangements. The products apart have no energy here, so no rise to them is counted.", "°C": [200, 300, 400], "forward": {"rev-vdW-DF2_zero_point_change_to_the_top_eV": -0.23, "rev-vdW-DF2_prefactor_over_the_top_at_300_°C_per_s": "2.9e+12", "log10_rate_constant_per_s": {"rev-vdW-DF2": [12.0, 12.2, 12.3], "r²SCAN+rVV10": [13.0, 13.1, 13.1], "optB88-vdW": [11.1, 11.4, 11.7], "RPBE": [6.3, 7.4, 8.2], "range": [6.7, 5.7, 4.9], "range_without_RPBE": [1.9, 1.7, 1.4]}}, "from_the_gas": {"about": "Of an ideal gas that is trapped at every collision, and then either leaves or takes this step, on 15 sites a nm². It assumes a free way to where the path begins, which may be a ready hole in the layer, so the real chance may be orders of magnitude lower.", "collisions_per_site_and_s_at_10_Pa": [4900.0, 4400.0, 4100.0], "log10_chance_per_collision_if_the_way_in_is_free": {"rev-vdW-DF2": [0.0, 0.0, 0.0], "r²SCAN+rVV10": [0.0, 0.0, 0.0], "optB88-vdW": [0.0, 0.0, 0.0], "RPBE": [-15.2, -13.3, -12.0], "range": [15.2, 13.3, 12.0], "range_without_RPBE": [0.0, 0.0, 0.0]}}}, "in_rev-vdW-DF2": {"apart": {"Rh(cod)(Cp)*": "no bond to the slab"}, "along_the_path": {"before": {"eV_against_the_top_on_the_structures_mesh": -0.15, "parting_C30–H31_Å": 1.17, "bonded": "C to 1 Rh; H to 1 Rh"}, "top": {"eV_against_the_top_on_the_structures_mesh": 0.0, "parting_C30–H31_Å": 1.54, "bonded": "C to 1 Rh; H to 2 Rh"}, "after": {"eV_against_the_top_on_the_structures_mesh": -0.24, "parting_C30–H31_Å": 2.33, "bonded": "C to 1 Rh; H to 3 Rh"}}, "at_the_top": {"bonds_to_the_slab_Å": {"C30–Rh(s)": [2.05], "H31–Rh(s)": [1.75, 1.97]}, "own_bonds_Å": {"Rh1–C2": 2.14, "Rh1–C4": 2.14, "C2–C4": 1.42, "C4–C6": 1.52, "C6–C9": 1.54, "Rh1–C12": 2.12, "C9–C12": 1.51, "Rh1–C14": 2.14, "C12–C14": 1.42, "C14–C16": 1.52, "C2–C19": 1.51, "C16–C19": 1.54, "Rh1–C22": 2.21, "Rh1–C24": 2.28, "C22–C24": 1.44, "Rh1–C26": 2.29, "C24–C26": 1.42, "Rh1–C28": 2.25, "C26–C28": 1.44, "Rh1–C30": 2.33, "C22–C30": 1.45, "C28–C30": 1.44}, "bader_charge_e": -0.06, "bader_charges_e": {"Rh1": 0.5, "C2": -0.09, "C4": -0.09, "C6": 0.05, "C9": 0.06, "C12": -0.08, "C14": -0.1, "C16": 0.04, "C19": 0.04, "C22": -0.12, "C24": -0.09, "C26": -0.09, "C28": -0.11, "C30": -0.17}, "work_function_eV": {"the_layer_alone": 4.21, "with_it": 3.74}, "wavenumbers_cm-1": "724i 33 34 44 57 67 93 124 170 185 190 201 241 262 291 323 334 366 379 381 439 457 478 496 562 573 581 674 688 762 766 788 803 809 813 817 824 849 852 858 872 875 947 957 965 979 993 995 1000 1039 1054 1075 1085 1136 1140 1153 1162 1166 1189 1214 1224 1267 1270 1284 1301 1313 1315 1342 1345 1353 1385 1399 1417 1426 1433 1443 1456 2777 2856 2875 2882 2929 2946 2951 2969 2980 2997 3004 3027 3085 3088 3123 3139", "to_the_nearest_spectators_Å": ["H3–H(l) 2.87", "H15–N(l) 3.20", "C30–N(l) 3.28"], "structure_Å": "Rh1 0.00 0.00 3.81; C2 1.91 0.96 3.86; H3 1.80 1.96 3.40; C4 1.43 0.79 5.18; H5 0.98 1.67 5.67; C6 2.01 -0.25 6.13; H7 2.03 0.15 7.15; H8 3.06 -0.44 5.86; C9 1.20 -1.56 6.11; H10 0.39 -1.49 6.85; H11 1.83 -2.42 6.42; C12 0.57 -1.82 4.75; H13 -0.31 -2.48 4.79; C14 1.24 -1.72 3.51; H15 0.83 -2.29 2.67; C16 2.73 -1.40 3.38; H17 3.12 -1.91 2.48; H18 3.27 -1.84 4.24; C19 3.00 0.11 3.26; H20 3.99 0.38 3.69; H21 3.07 0.36 2.18; C22 -1.96 -0.57 2.97; H23 -2.18 -1.59 2.64; C24 -2.23 -0.04 4.27; H25 -2.65 -0.58 5.12; C26 -1.81 1.32 4.28; H27 -1.84 2.00 5.12; C28 -1.30 1.63 2.97; H29 -0.90 2.59 2.65; C30 -1.50 0.49 2.10; H31 -0.26 0.18 1.24; Rh(s) -1.52 0.48 0.05; Rh(s) 1.17 0.49 -0.08; H(l) 3.84 3.57 2.18; N(l) -0.21 -4.93 1.19; N(l) -4.24 2.05 1.18"}}, "notes": ["Rh(cod)(Cp)* is bound differently on the clean face (C to 1 Rh (×5)), so the two faces' values are of unlike states.", "In RPBE the reactant lies above the free molecule at this structure, so barriers and rates from that state mean little there."], "doubts": ["The barrier to getting through the layer from the gas has no estimate here, and may be what limits this step."], "run_times": ["a search for a fragment's layers with the learned potential PET-MAD (162 atoms): 2,649 s on 16 vCPUs (AMD EPYC).", "anneals by molecular dynamics, and relaxations with a learned potential, and not DFT (112 atoms): 134 s on one shared H100.", "relaxations with a learned potential, and not DFT (112 atoms): 1 s on one shared H100.", "rev-vdW-DF2 relaxation of a slab in our DFT code, 4 runs (112 atoms): 78 to 91 s each on 16 vCPUs (AMD EPYC).", "rev-vdW-DF2 single point on a slab in our DFT code, with a search for lower electronic states, 4 runs (112 to 143 atoms): 47 to 1,497 s each on 16 vCPUs (AMD EPYC, Intel Xeon).", "a search for a fragment's poses with the learned potential PET-MAD (131 atoms): 1,422 s on 16 vCPUs (AMD EPYC).", "a search for a step's saddles with the learned potential PET-MAD, 2 runs (131 to 143 atoms): 1,377 to 2,359 s each on 16 vCPUs (AMD EPYC).", "a search for a fragment's poses among spectators with the learned potential PET-MAD (143 atoms): 599 s on 16 vCPUs (Intel Xeon).", "rev-vdW-DF2 search for a saddle and its ends in our DFT code, with the learned potential PET-MAD choosing the steps (143 atoms): 3,187 s on 16 vCPUs (AMD EPYC).", "r²SCAN+rVV10 single point on a slab in our DFT code, with a search for lower electronic states, 2 runs (112 to 143 atoms): 288 to 530 s each on 16 vCPUs (AMD EPYC).", "optB88-vdW single point on a slab in our DFT code, with a search for lower electronic states, 2 runs (112 to 143 atoms): 104 to 282 s each on 16 vCPUs (AMD EPYC, Intel Xeon).", "RPBE single point on a slab in our DFT code, with a search for lower electronic states, 2 runs (112 to 143 atoms): 91 to 124 s each on 16 vCPUs (AMD EPYC).", "rev-vdW-DF2 force constants of an adsorbate by finite differences in our DFT code, 6 runs (143 atoms): 1,287 to 4,860 s each on 16 vCPUs (AMD EPYC, Intel Xeon)."]}